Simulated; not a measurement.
{"formula": "Ti5In", "space_group": "Cmmm", "property": "relaxed structure and formation energy", "method": {"name": "r²SCAN", "program": "dft", "known_error": "On alloys and other crystals with few anions or none in our tests, it missed measured formation enthalpies by 0.05 eV per atom and volumes by 1.5% on average."}, "notes": ["A learned potential took the relaxation's first steps, and DFT finished it. No distortion of lower symmetry was looked for, except any that an order of spins or orbitals brings, so the crystal may be unstable against one.", "The hull is built from a list of measured and predicted phases of these elements, in the same method. Most of those were relaxed by a learned potential and then loosely by DFT, which in a few left the potential's cell as it was.", "In our tests the cohesive energies of 22 transition metals missed by 0.4 eV per atom on average, and a compound carries its elements' errors in proportion.", "The states at the Fermi level are averaged over about 0.1 eV.", "A label such as Ti1 counts that element's sites, in the structure's order.", "The formation energy is relative to ω-Ti (lower in r²SCAN than its usual form) and tetragonal In.", "Our list of phases has no other structure of this formula, so none was compared.", "r²SCAN can give a metal moments that are too large, or that the real one lacks, and can choose the wrong order."], "structure": {"cell": {"a": 4.113, "b": 12.72, "c": 4.132}, "sites": [["Ti", "2a", 0, 0, 0], ["Ti", "4i", 0, 0.3266, 0], ["Ti", "4j", 0, 0.1729, 0.5], ["In", "2c", 0.5, 0, 0.5]], "relaxed_in": "r²SCAN", "before_relaxation": {"source": "a calculated one from the Alexandria database", "space_group": "Cmmm", "cell": {"a": 4.144, "b": 12.609, "c": 4.104}, "sites": [["Ti", "2a", 0, 0, 0], ["Ti", "4i", 0, 0.3283, 0], ["Ti", "4j", 0, 0.1716, 0.5], ["In", "2c", 0.5, 0, 0.5]]}}, "values": {"formation_energy_eV_per_atom": -0.124, "energy_above_hull_meV_per_atom": 5, "cohesive_energy_eV_per_atom": 4.43, "band_gap_eV": 0.0, "states_at_fermi_level_per_eV_per_atom": 0.78, "unenhanced_sommerfeld_coefficient_mJ_per_K2_per_mol_of_atoms": 1.85, "density_g_per_cm3": 5.44, "volume_Å3_per_atom": 18.02, "magnetic_order": "antiferromagnetic", "kind_of_order_is_decided_in_this_method": true, "net_moment_μB_per_formula_unit": 0.0, "dimensions_of_bonding": 3, "is_polar": false, "nearest_neighbours_Å": {"Ti–Ti": 2.83, "Ti–In": 2.92}, "neighbours": {"Ti1": "4 In at 2.92 Å and 8 Ti at 3.02 Å [cuboctahedron]", "Ti2": "10 Ti at 2.83 to 3.02 Å and 2 In at 3.02 Å [cuboctahedron]", "Ti3": "10 Ti (4 at 2.84, 4 at 2.92 and 2 at 3.02 Å) and 2 In at 3.01 Å [cuboctahedron]", "In": "12 Ti (4 at 2.92, 4 at 3.01 and 4 at 3.02 Å) [cuboctahedron]"}, "lowest_mixture_of_other_formulas": [{"formula": "Ti3In", "space_group": "Pm-3m", "share_of_atoms": 0.667, "formation_energy_eV_per_atom": -0.194, "structure_is_from": "the Materials Project"}, {"formula": "Ti", "share_of_atoms": 0.333}], "energy_above_that_mixture_meV_per_atom": 5}, "notes_on_the_results": {"notes": ["The relaxed crystal is itself among the listed phases, one from Alexandria."]}, "run_times": {"relaxation_and_ground_state": ["The learned potential PET-MAD, first guess at the structure, which DFT may not use (6 atoms): 14 s on 4 vCPUs (AMD EPYC).", "r²SCAN single point, 8 runs (6 atoms): from 6 s (400 k-points, light settings) to 50 s (768 k-points, spin-polarised) on 4 vCPUs (Intel Xeon), summing to 3.1 min.", "r²SCAN single point, 6 runs (12 atoms, spin-polarised): from 12 s (225 k-points, light settings) to 29 s (200 k-points, light settings) on 16 vCPUs (Intel Xeon), summing to 2.0 min.", "r²SCAN relaxation, 2 runs (spin-polarised): 46 s (6 atoms, 324 k-points, 6 steps) and 64 s (12 atoms, 189 k-points, 5 steps) on 16 vCPUs (Intel Xeon).", "r²SCAN single point with band energies (12 atoms, 400 k-points, bands at 193 k-points, spin-polarised): 1.9 min on 16 vCPUs (Intel Xeon).", "Together these used 1.8 vCPU-hours."]}}